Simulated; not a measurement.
{"formula": "Ag3WO3F3", "space_group": "R3", "property": "Bader charges", "method": {"name": "r²SCAN, with Bader's analysis of the density", "program": "our DFT code", "known_error": "In our tests on over 100 crystals, our DFT code's and VASP's mean charges of an element differed by 0.01 e in the median, and by about 0.3 e at most, in perchlorates, where our DFT code's match a calculation with all the electrons."}, "notes": ["A Bader charge is not an oxidation state: in a salt it's usually smaller, and in an alloy it also counts how the atoms share the space.", "Our own script averages the atoms' charges, and gives any maximum of the density on a bond between two like atoms of a non-metal or metalloid to those atoms.", "The values leave out spin–orbit coupling.", "The remaining notes are on the crystal's structure and ground state.", "r²SCAN puts Cu's and Ag's filled d levels too high, so such a compound's gap is typically 0.8 to 1.5 eV too narrow, and can close."], "caution": "The crystal's structure or ground state is in some doubt; see the notes after the results.", "values": {"mean_charges_e": {"Ag": 0.78, "W": 3.1, "O": -1.06, "F": -0.76}, "mean_basin_volumes_Å3": {"Ag": 18.6, "W": 8.9, "O": 13.0, "F": 12.2}}, "structure": {"cell": {"a": 5.949, "c": 13.728}, "sites": [["Ag", "3a", 0, 0, 0], ["Ag", "3a", 0, 0, 0.2253], ["Ag", "3a", 0, 0, 0.4865], ["W", "3a", 0, 0, 0.7554], ["O", "9b", 0.0261, 0.2817, 0.8123], ["F", "9b", 0.0957, 0.6925, 0.3183]], "relaxed_in": "r²SCAN", "starting_structure": "a calculated one, made by putting other elements into a structure from the Materials Project or the Crystallography Open Database and relaxing it with the learned potential PET-OMat"}, "ground_state": {"method": "r²SCAN", "program": "our DFT code", "energy_above_hull_meV_per_atom": 0, "magnetic_order": "none"}, "notes_on_the_results": {"notes": ["The remaining notes are on the crystal's structure and ground state.", "The crystal's relaxation moved far from the starting structure."]}, "run_times": {"this_property": ["Our DFT code, r²SCAN single point with Bader charges (10 atoms, 7×7×7 k-mesh): 17 s on 4 vCPUs (AMD EPYC)."]}}